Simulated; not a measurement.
{"formula": "Cd2SnBr6", "space_group": "C2/m", "property": "Bader charges", "method": {"name": "r²SCAN+rVV10, with Bader's analysis of the density", "program": "our DFT code", "known_error": "In our tests on over 100 crystals, our DFT code's and VASP's mean charges of an element differed by 0.01 e in the median, and by about 0.3 e at most, in perchlorates, where our DFT code's match a calculation with all the electrons."}, "notes": ["A Bader charge is not an oxidation state: in a salt it's usually smaller, and in an alloy it also counts how the atoms share the space.", "Our own script averages the atoms' charges, and gives any maximum of the density on a bond between two like atoms of a non-metal or metalloid to those atoms.", "The values leave out spin–orbit coupling.", "The remaining notes are on the crystal's structure and ground state.", "The gap of a halide in r²SCAN+rVV10 is typically 25 to 35% too narrow, by our tests."], "values": {"mean_charges_e": {"Cd": 1.08, "Sn": 1.17, "Br": -0.56}, "mean_basin_volumes_Å3": {"Cd": 17.1, "Sn": 23.2, "Br": 36.0}}, "structure": {"cell": {"a": 17.166, "b": 4.064, "c": 8.002, "beta": 99.55}, "sites": [["Cd", "4i", 0.3306, 0, 0.6593], ["Sn", "2a", 0, 0, 0], ["Br", "4i", 0.1753, 0, 0.1023], ["Br", "4i", 0.1672, 0, 0.5808], ["Br", "4i", 0.495, 0, 0.7282]], "relaxed_in": "r²SCAN+rVV10", "starting_structure": "a calculated one from the Alexandria database"}, "ground_state": {"method": "r²SCAN+rVV10", "program": "our DFT code", "energy_above_hull_meV_per_atom": 26, "magnetic_order": "none"}, "run_times": {"this_property": ["Our DFT code, r²SCAN+rVV10 single point with Bader charges (9 atoms, 162 k-points): 12 s on 16 vCPUs (Intel Xeon)."]}}